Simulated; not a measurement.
{"formula": "La2(SeO4)3", "space_group": "R-3c", "property": "refractive index and optical absorption", "method": {"name": "r²SCAN by independent particles, moved to HSE06's gap, without excitons, local fields, phonons or spin–orbit coupling", "program": "dft", "known_error": "In our tests on 54 crystals with direct gaps over 1.2 eV, it missed the refractive index measured below the gap by 3% on average, while Abbe numbers were about a quarter too high, and absorption near the edge was often only half the measured."}, "notes": ["r²SCAN misplaces the f levels of La, so the transitions from or to them are unreliable.", "The onsets share the error of HSE06's gap. In our tests on 19 crystals other than halides to which it gave over 6 eV, HSE06 missed the measured gap, mostly an edge of absorption, by 0.65 eV on average, and was usually too narrow.", "Coordinates of k are in the reciprocal axes of the conventional cell.", "The remaining notes are on the crystal's structure and ground state.", "The gap in r²SCAN is typically 20 to 30% too narrow, by our tests."], "caution": "The crystal's structure or ground state is in some doubt; see the notes after the results.", "values": {"refractive_index_at_long_wavelengths": 1.56, "electronic_permittivity": 2.42, "refractive_index_at_589_nm": 1.57, "birefringence_at_long_wavelengths": 0.002, "birefringence_at_589_nm": 0.002, "abbe_number": 50, "onset_of_direct_absorption_at_1_per_μm_eV": 6.77, "onset_above_band_gap_eV": 0.26, "onset_of_direct_absorption_at_10_per_μm_eV": 7.29, "direct_absorption_at_589_nm_per_μm": 0, "efficiency_of_an_ideal_solar_cell_0.5_μm_thick_by_direct_absorption_percent": 0.0}, "structure": {"cell": {"a": 10.018, "c": 25.854}, "sites": [["La", "12c", 0, 0, 0.1426], ["Se", "18e", 0.2806, 0, 0.25], ["O", "36f", 0.0338, 0.2161, 0.9065], ["O", "36f", 0.0323, 0.2033, 0.1992]], "relaxed_in": "r²SCAN", "starting_structure": "a guess, made by putting other elements into another crystal's structure, and relaxing or resizing it with learned potentials"}, "ground_state": {"method": "r²SCAN", "program": "dft", "energy_above_hull_meV_per_atom": 31, "magnetic_order": "none"}, "notes_on_the_results": {"notes": ["Every transition is moved up by 1.26 eV, which makes the least direct gap 6.52 eV, as in HSE06. That is also its band gap, to within 0.02 eV.", "The transition across r²SCAN's least direct gap, at the zone-boundary point k = (0, 0.5, 1), is weak: its Kane energy 2|p|²/m is 0.03 eV, as a mean over polarisations (0.01 across c and 0.06 along c). The first transition at that point whose mean Kane energy is 1 eV or more lies 1.13 eV higher.", "Some polarisation reaches 1 per μm at 6.63 eV, and at 6.79 eV all of them do, a spread of 0.16 eV. By axis, it is first reached at 6.79 eV across c and 6.63 eV along c. In between, the strongest absorption falls back to 1.1 per μm, at 6.72 eV.", "Up to 14 eV, the mean ε₂, smoothed by 0.1 eV, has 5 peaks, of which the lowest in energy and the most prominent are 3.4 at 8.0 eV, 3.8 at 8.7 eV, 3.7 at 11.3 eV and 2.5 at 12.2 eV.", "The remaining notes are on the crystal's structure and ground state.", "The crystal lies 31 meV per atom above another structure of this formula, one built by analogy with a form of Pr₂S₃O₁₂, in space group C2/c."]}, "run_times": {"this_property": ["HSE06 single point (34 atoms, 2×2×2 k-mesh): 18 s on 16 vCPUs (AMD EPYC).", "r²SCAN single point with independent-particle optics (34 atoms, 3×3×3 k-mesh, 330 bands, k·p interpolation between the k-points): 2.8 min on 4 vCPUs (AMD EPYC).", "r²SCAN single point with independent-particle optics (34 atoms, 3×3×3 k-mesh, 1 k-point for the optics, 129 empty bands): 51 s on 4 vCPUs (AMD EPYC).", "Together these used 19 vCPU-minutes."]}}